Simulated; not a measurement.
{"formula": "La2InSn", "space_group": "Imma", "property": "magnetic moments under pressure", "method": {"name": "r²SCAN, from cells of slightly less and more volume with the shape and atoms relaxed, at 0 K", "program": "dft", "known_error": "In our tests of r²SCAN on three strongly magnetic metals, the net moment's fall with pressure was within 12% of the measured one in two of them, but three times too small in YFe₂, and in 29 crystals whose d ln m/d ln V was 1 or more, another meta-GGA found no magnetic order in half, and typically differed by a factor of two in the rest."}, "notes": ["The values leave out spin–orbit coupling."], "caution": "Some of these results are doubtful; see the notes after them.", "values": {"log_moment_slope_with_log_volume": 0.25, "hydrostatic_bulk_modulus_GPa": 53.5}, "structure": {"cell": {"a": 7.11, "b": 9.16, "c": 7.417}, "sites": [["La", "8g", 0.25, 0.0296, 0.25], ["In", "4e", 0, 0.25, 0.5438], ["Sn", "4e", 0, 0.25, 0.9567]], "relaxed_in": "r²SCAN", "starting_structure": "a calculated one from the Alexandria database"}, "ground_state": {"method": "r²SCAN", "program": "dft", "energy_above_hull_meV_per_atom": 63, "magnetic_order": "antiferromagnetic"}, "notes_on_the_results": {"notes": ["With 2% less and more volume (steps of 0.02 in ln V), and the shape and atoms relaxed, in the same magnetic order, the pressure changes by +1.11 and −1.02 GPa, which is a bulk modulus of 53.5 GPa. Each 1% of volume changes a by 0.45%, b by 0.23% and c by 0.32%.", "The integral of the spin density's size, which is 0.14 μB per atom, changes by −0.60% when squeezed and by +0.39% when stretched, so d ln m/d ln V is 0.25.", "Its elastic constants didn't settle whether the structure is mechanically stable, and these results are for it with its symmetry kept.", "The remaining notes are on the crystal's structure and ground state.", "Another structure of this formula, one from Alexandria in space group Amm2, lies 54 meV per atom below the crystal.", "Only some starts reach its moments, and DFT often gives such a metal moments that the real one lacks, so this one's may not be real."]}, "run_times": {"this_property": ["r²SCAN relaxation in a fixed cell, 8 runs (8 atoms, 7×7×7 k-mesh, spin-polarised): from 16 s (1 step) to 2.1 min (3 steps) on 16 vCPUs, summing to 7.2 min."]}}